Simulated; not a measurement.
{"series": "WO(OH)* + H* → WO* + H2O*, on the clean faces of conductors", "what_changes": "the face", "about": "These values are gathered from the members' own records, and the series may have further members that aren't given here. A pair of members is compared in the methods that have both. The methods disagree on it if two put it in opposite orders, each by more than any stated margin, and it's otherwise too close to tell if one is within that margin. Signs are counted likewise. A percentage is null where the mean size is within the margin. Agreement between methods doesn't show that they're right.", "quantities": [{"quantity": "the reaction's energy, in eV", "methods_and_checks": ["Plane-wave PAW DFT. rev-vdW-DF2 made the structures and vibrations, from starts that learned potentials proposed, and r²SCAN+rVV10, optB88-vdW and RPBE are single points on those structures. optB88-vdW is close kin to rev-vdW-DF2, so their agreement shows little, and RPBE has no dispersion, so it binds large fragments too weakly. A star marks what is adsorbed. Each fragment is alone in its cell on a clean face, where a film that grows is crowded and rough. Energies are electronic, with no zero-point energy unless they say so. Against 9 binding energies of H, O and small molecules on Ru, Rh and Ir, derived from measurements, the mean absolute error was 0.33 eV (29% of the mean size) in rev-vdW-DF2, 0.49 (43%) in r²SCAN+rVV10, 0.33 (29%) in optB88-vdW and 0.29 (25%) in RPBE. In rev-vdW-DF2, all of them were too strong. RPBE's error is mostly that of NH₃ and two alkanes, which it binds too weakly or not at all. In rev-vdW-DF2, 7 differences between them of over 0.2 eV (0.61 on average) were 25% off, and 100% had the right sign. So rev-vdW-DF2 missed our pass mark (0.2 eV and 25%, with differences under 50% off and 85% right in sign). Trends between faces are barely tested. No measured case had a halogen, a precursor or a large ligand, or was on Mo or a compound. In all 26 whole reactions that were checked against tabulated enthalpies (of metal halides, carbonyls and RuO₄), all four methods put the way from the gaseous precursor to the film too far uphill, by a mean 1.6 to 1.9 eV a molecule (47% to 57% of the mean size). Their spread doesn't show this error, and how it's shared among the steps is unknown."], "members": [{"member": "W(110)", "rev-vdW-DF2": 2.08, "r²SCAN+rVV10": 2.29, "optB88-vdW": 2.09, "RPBE": 1.95}, {"member": "tetragonal WSi₂(112)", "rev-vdW-DF2": 1.26, "r²SCAN+rVV10": 1.44, "optB88-vdW": 1.36, "RPBE": 1.06}], "agreement": {"margin": 0.05, "all methods but RPBE": {"on_each_member's_sign": {"agree": 2, "disagree": 0}, "on_each_pair's_order": {"agree": 1, "disagree": 0}}, "all methods": {"on_each_member's_sign": {"agree": 2, "disagree": 0}, "on_each_pair's_order": {"agree": 1, "disagree": 0}}, "r²SCAN+rVV10 against rev-vdW-DF2": {"on_each_member's_sign": {"agree": 2, "disagree": 0}, "on_each_pair's_order": {"agree": 1, "disagree": 0}, "mean_difference": 0.195, "mean_absolute_difference_as_percent_of_the_mean_size": 11.7, "mean_absolute_difference_in_changes_between_members_as_percent_of_their_mean_size": 3.7}, "optB88-vdW against rev-vdW-DF2": {"on_each_member's_sign": {"agree": 2, "disagree": 0}, "on_each_pair's_order": {"agree": 1, "disagree": 0}, "mean_difference": 0.055, "mean_absolute_difference_as_percent_of_the_mean_size": 3.3, "mean_absolute_difference_in_changes_between_members_as_percent_of_their_mean_size": 11.0}, "RPBE against rev-vdW-DF2": {"on_each_member's_sign": {"agree": 2, "disagree": 0}, "on_each_pair's_order": {"agree": 1, "disagree": 0}, "mean_difference": -0.165, "mean_absolute_difference_as_percent_of_the_mean_size": 9.9, "mean_absolute_difference_in_changes_between_members_as_percent_of_their_mean_size": 8.5}}}, {"quantity": "the barrier, as the rise from the reactants to the highest of them, the top and the products, in eV", "methods_and_checks": ["Plane-wave PAW DFT. rev-vdW-DF2 made the structures and vibrations, from starts that learned potentials proposed, and r²SCAN+rVV10, optB88-vdW and RPBE are single points on those structures. optB88-vdW is close kin to rev-vdW-DF2, so their agreement shows little, and RPBE has no dispersion, so it binds large fragments too weakly. A star marks what is adsorbed. Each fragment is alone in its cell on a clean face, where a film that grows is crowded and rough. Energies are electronic, with no zero-point energy unless they say so. Against 15 barriers of small molecules on Ru, Rh, Ir and NiAl, derived from measurements (three are those of functionals that match molecular beams, one of them RPBE), the mean absolute error was 0.41 eV (46% of the mean size) in rev-vdW-DF2, 0.50 (55%) in r²SCAN+rVV10, 0.35 (39%) in optB88-vdW and 0.16 (18%) in RPBE. On average rev-vdW-DF2 put the 7 from the gas 0.56 eV (77%) too low, the 5 splittings on the surface 0.29 eV (31%) too low and the 3 recombinations 0.28 eV (22%) too high. In rev-vdW-DF2, 29 differences between them of over 0.2 eV (0.87 on average) were 58% off, and 86% had the right sign. So rev-vdW-DF2 missed our pass mark (0.2 eV and 25%, with differences under 50% off and 85% right in sign). RPBE met it. Trends between faces are barely tested. No measured case had a halogen, a precursor or a large ligand, or was on Mo or a silicide. In all 26 whole reactions that were checked against tabulated enthalpies (of metal halides, carbonyls and RuO₄), all four methods put the way from the gaseous precursor to the film too far uphill, by a mean 1.6 to 1.9 eV a molecule (47% to 57% of the mean size). Their spread doesn't show this error, and how it's shared among the steps is unknown."], "members": [{"member": "W(110)", "rev-vdW-DF2": 2.44, "r²SCAN+rVV10": 2.66, "optB88-vdW": 2.45, "RPBE": 2.37}, {"member": "tetragonal WSi₂(112)", "rev-vdW-DF2": 1.77, "r²SCAN+rVV10": 1.94, "optB88-vdW": 1.88, "RPBE": 1.92}], "agreement": {"margin": 0.05, "all methods but RPBE": {"on_each_member's_sign": {"agree": 2, "disagree": 0}, "on_each_pair's_order": {"agree": 1, "disagree": 0}}, "all methods": {"on_each_member's_sign": {"agree": 2, "disagree": 0}, "on_each_pair's_order": {"agree": 1, "disagree": 0}}, "r²SCAN+rVV10 against rev-vdW-DF2": {"on_each_member's_sign": {"agree": 2, "disagree": 0}, "on_each_pair's_order": {"agree": 1, "disagree": 0}, "mean_difference": 0.195, "mean_absolute_difference_as_percent_of_the_mean_size": 9.3, "mean_absolute_difference_in_changes_between_members_as_percent_of_their_mean_size": 7.5}, "optB88-vdW against rev-vdW-DF2": {"on_each_member's_sign": {"agree": 2, "disagree": 0}, "on_each_pair's_order": {"agree": 1, "disagree": 0}, "mean_difference": 0.06, "mean_absolute_difference_as_percent_of_the_mean_size": 2.9, "mean_absolute_difference_in_changes_between_members_as_percent_of_their_mean_size": 14.9}, "RPBE against rev-vdW-DF2": {"on_each_member's_sign": {"agree": 2, "disagree": 0}, "on_each_pair's_order": {"agree": 1, "disagree": 0}, "mean_difference": 0.04, "mean_absolute_difference_as_percent_of_the_mean_size": 5.2, "mean_absolute_difference_in_changes_between_members_as_percent_of_their_mean_size": 32.8}}}]}